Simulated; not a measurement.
{"formula": "C10H8Cl2N2OPb", "space_group": "C2", "property": "surface energy and band edges", "of": {"face": "(0 0 1)", "terminations": ["Cl, with Pb at 1.68 Å beneath it as cut", "H, with C at 1.02 Å, N at 1.23 Å and H at 1.79 Å beneath it as cut"]}, "method": {"name": "r²SCAN+rVV10 on a slab", "program": "dft"}, "notes": ["The cut isn't flat, but goes round some atoms.", "The cut breaks 3.0 N–Pb (2.64 Å) bonds per nm², besides 3.0 H–Cl (2.64 Å) contacts, for the two new faces together.", "The slab's two sides differ, so its energy and stress are their means, and any pair of numbers is in the order of the terminations.", "The slab is bare and stoichiometric. A learned potential (PET-OMat) chose its cut and starting positions, from which r²SCAN+rVV10 relaxed it, with its middle held.", "The values leave out spin–orbit coupling.", "The remaining notes are on the crystal's structure and ground state.", "The gap in r²SCAN+rVV10 is typically 20 to 30% too narrow, by our tests."], "caution": "Some of these results are doubtful; see the notes after them.", "values": {"mean_surface_energy_J_per_m2": null, "ionisation_energy_eV": null, "electron_affinity_eV": null}, "structure": {"cell": {"a": 16.554, "b": 3.995, "c": 17.797, "beta": 94.62}, "sites": [["N", "4c", 0.1162, 0, 0.4104], ["N", "4c", 0.1688, 0.0052, 0.8957], ["H", "4c", 0.04, 0.7476, 0.332], ["H", "4c", 0.077, 0.1883, 0.8219], ["H", "4c", 0.1186, 0.8704, 0.2252], ["H", "4c", 0.1392, 0.9753, 0.7084], ["H", "4c", 0.1668, 0.0767, 0.1405], ["H", "4c", 0.1992, 0.2623, 0.4799], ["H", "4c", 0.213, 0.911, 0.6208], ["H", "4c", 0.2366, 0.3041, 0.0355], ["Pb", "2a", 0, 0.0919, 0], ["Pb", "2b", 0, 0.8841, 0.5], ["C", "4c", 0.0953, 0.8948, 0.3402], ["C", "4c", 0.1402, -0.0342, 0.2801], ["C", "4c", 0.1331, 0.0477, 0.825], ["C", "4c", 0.1696, 0.9276, 0.7636], ["C", "4c", 0.1846, 0.1777, 0.4224], ["C", "4c", 0.2109, 0.1571, 0.2915], ["C", "4c", 0.2236, 0.2059, 0.1533], ["C", "4c", 0.2334, 0.2603, 0.3655], ["C", "4c", 0.2386, 0.8288, 0.9067], ["C", "4c", 0.2439, 0.7588, 0.7725], ["O", "4c", 0.1385, 0.1428, 0.9538], ["Cl", "4c", 0.0395, 0.5983, 0.1137], ["Cl", "4c", 0.0824, 0.355, 0.595]], "relaxed_in": "r²SCAN+rVV10", "starting_structure": "a measured one from the Crystallography Open Database", "slab": {"atoms": 96, "thickness_A": 35.5, "surface_cell": {"a": 3.99, "b": 8.51, "gamma": 103.6}}}, "ground_state": {"method": "r²SCAN+rVV10", "program": "dft", "energy_above_hull_meV_per_atom": 278, "magnetic_order": "none"}, "notes_on_the_results": {"notes": ["More than 3.5 Å below the face, neighbouring atoms move 0.9 Å against each other as the slab relaxes, so it may no longer be a piece of this crystal. So its figures are unreliable, and none is given as a value."], "on_the_method": {"known_error": "None applies, since it gives no value."}}, "run_times": {"this_property": ["The learned potential PET-OMat, first guess at the structure, which DFT may not use (48 atoms): 22 s on 4 vCPUs (Intel Xeon).", "The learned potential PET-OMat, screening and relaxations of candidate slabs, 4 runs: from 3.9 min (at most 128 atoms, 1 face) to 12 min (at most 200 atoms, 8 faces) on 16 vCPUs, summing to 30 min.", "r²SCAN+rVV10 relaxation in a fixed cell, 8 runs (cell with vacuum): from 22 s (96 atoms, 5 k-points, 6 steps) to 8.8 min (192 atoms, 6 k-points, 21 steps) on 16 vCPUs, summing to 22 min.", "r²SCAN+rVV10 single point, 16 runs: from 8 s (48 atoms, 30 k-points) to 2.1 min (192 atoms, 9 k-points, cell with vacuum) on 16 vCPUs, summing to 12 min.", "r²SCAN+rVV10 single point with band energies, 6 runs: from 6 s (48 atoms, 12 k-points, bands at 1 k-point) to 5.3 min (144 atoms, 12 k-points, bands at 26 k-points, cell with vacuum) on 16 vCPUs (Intel Xeon), summing to 16 min.", "HSE06 single point with band energies (48 atoms, 20 k-points, bands at 3 k-points): 57 s on 32 vCPUs (AMD EPYC).", "HSE06 single point (96 atoms, 4 k-points, cell with vacuum): 4.5 min on 16 vCPUs (Intel Xeon).", "Together these used 23 vCPU-hours.", "These runs were for 4 cuts of its faces together."]}}